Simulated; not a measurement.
{"formula": "C8H5BrO3", "space_group": "P2_1/c", "property": "refractive index and optical absorption", "method": {"name": "r²SCAN+rVV10 by independent particles, moved to HSE06's gap, without excitons, local fields, phonons or spin–orbit coupling", "program": "dft", "known_error": "In our tests on three crystals of molecules or rare-gas atoms the refractive index was 6 to 9% too high, partly because their relaxed cells are denser than the measured ones."}, "notes": ["Local fields, which are strong in a molecule or a molecular ion, would lower the index most along its bonds, and can halve the birefringence, though they hardly changed a carbonate's.", "The onsets rest on HSE06's gap, which is too narrow in such crystals, and leave out excitons, which lower a real edge and so take back much of that error, or reverse it. In our two tests, that gap lay 0.3 and 0.4 eV above the measured edge of absorption.", "Coordinates of k are in the reciprocal axes of the conventional cell.", "The remaining notes are on the crystal's structure and ground state.", "In a crystal of molecules, the gap in r²SCAN+rVV10 was typically 35 to 45% narrower than by G₀W₀ in our tests."], "values": {"refractive_index_at_long_wavelengths": 1.9, "electronic_permittivity": 3.61, "refractive_index_at_589_nm": 1.99, "refractive_index_at_589_nm_by_polarisation": {"along b": 1.82, "at 47° from c": 2.06, "at 35° from a": 2.09}, "birefringence_at_long_wavelengths": 0.256, "birefringence_at_589_nm": 0.271, "abbe_number": 10, "onset_of_direct_absorption_at_1_per_μm_eV": 3.11, "onset_above_band_gap_eV": 0.01, "onset_of_direct_absorption_at_10_per_μm_eV": 3.21, "direct_absorption_at_589_nm_per_μm": 0, "efficiency_of_an_ideal_solar_cell_0.5_μm_thick_by_direct_absorption_percent": 3.4}, "structure": {"cell": {"a": 7.408, "b": 3.861, "c": 25.715, "beta": 101.52}, "sites": [["C", "4e", 0.0266, 0.1101, 0.3715], ["C", "4e", 0.0393, 0.7049, 0.0833], ["C", "4e", 0.0843, 0.0942, 0.6676], ["C", "4e", 0.2076, 0.2313, 0.3644], ["C", "4e", 0.212, 0.5997, 0.0766], ["C", "4e", 0.2627, 0.1923, 0.661], ["C", "4e", 0.3246, 0.0967, 0.615], ["C", "4e", 0.379, 0.1019, 0.2014], ["H", "4e", 0.048, 0.1358, 0.9461], ["H", "4e", 0.1181, 0.1708, 0.2329], ["H", "4e", 0.2571, 0.1196, 0.3303], ["H", "4e", 0.459, 0.1848, 0.6098], ["H", "4e", 0.5131, 0.0196, 0.1934], ["O", "4e", 0.0192, 0.193, 0.7098], ["O", "4e", 0.2995, 0.0554, 0.8932], ["O", "4e", 0.3319, 0.0148, 0.243], ["Br", "4e", 0.2949, 0.7369, 0.0147]], "relaxed_in": "r²SCAN+rVV10", "starting_structure": "a measured one from the Crystallography Open Database"}, "ground_state": {"method": "r²SCAN+rVV10", "program": "dft", "energy_above_hull_meV_per_atom": 284, "magnetic_order": "none"}, "notes_on_the_results": {"notes": ["Every transition is moved up by 0.79 eV, which makes the least direct gap 3.10 eV, as in HSE06. That is also its band gap.", "The transition across r²SCAN+rVV10's least direct gap, at the zone-boundary point k = (0.5, 0, 0), is weak: its Kane energy 2|p|²/m is 0.03 eV, as a mean over polarisations. The first transition at that point whose mean Kane energy is 1 eV or more lies 1.88 eV higher.", "Some polarisation reaches 1 per μm at 3.10 eV, and at 3.22 eV all of them do, a spread of 0.12 eV. The first polarisation lies at 42° from a and the last at 26° from c, 86° apart.", "Up to 10 eV, the mean ε₂, smoothed by 0.1 eV, has 6 peaks, of which the lowest in energy and the most prominent are 2.4 at 3.4 eV, 3.2 at 4.8 eV, 4.8 at 5.6 eV and 2.0 at 7.4 eV.", "Sunlight (AM1.5G) offers 1.4 mA/cm² above the band gap of 3.10 eV, of which a film 500 nm thick on a mirror, with no reflection at its front, absorbs 1.3. With only the radiative loss of a perfect absorber with that gap, a film's efficiency would be 3.4%.", "The remaining notes are on the crystal's structure and ground state.", "Its volume ends 5% smaller than in the measured structure from which it began. The calculation leaves out thermal and zero-point expansion."]}, "run_times": {"this_property": ["HSE06 single point with band energies (68 atoms, 18 k-points, bands at 6 k-points): 43 s on 32 vCPUs (AMD EPYC).", "r²SCAN+rVV10 single point with independent-particle optics (68 atoms, 24 k-points, 12-point k-mesh for the optics, 294 bands, k·p interpolation between the k-points): 46 s on 16 vCPUs (AMD EPYC).", "r²SCAN+rVV10 single point with independent-particle optics (68 atoms, 24 k-points, 1 k-point for the optics, 89 empty bands): 35 s on 16 vCPUs (AMD EPYC).", "Together these used 45 vCPU-minutes."]}}